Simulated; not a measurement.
{"material": "amorphous Ti₆₂Ge₂₇Zr₁₁ oxide", "nominal_atomic_percent": {"Ge": 9.0, "O": 66.67, "Ti": 20.67, "Zr": 3.67}, "how_its_cells_were_made": "The learned potential PET-MAD-S 1.6 cooled 6 melts of about 100 atoms (starting temperature 3000 to 3700 K) at 66 to 81 K/ps, with its pressure corrected to DFT's, to 45% of their starting temperature, and then to 300 K in a few ps. VASP, in r²SCAN+rVV10 without spin, then relaxed each glass's atoms and volume at 0 K. Springs kept the hot anions from pairing. So fast a quench leaves more disorder than a real glass has, and the composition may really crystallise or unmix.", "cell": "Number 1 of 6. One cell's values scatter about the glass's.", "atoms_in_the_cell": {"Ge": 9, "O": 68, "Ti": 21, "Zr": 4}, "structure": {"method": "A learned potential's quench, last relaxed in r²SCAN+rVV10 by our DFT code.", "cubic_cell_side_angstrom": 10.418, "positions_angstrom": {"Ge": [[6.85, 9.75, 2.43], [2.92, 3.29, 2.69], [0.64, 0.85, 2.0], [7.22, 5.63, 4.72], [8.07, 3.87, 1.03], [5.19, 5.48, 7.93], [2.43, 7.42, 7.8], [7.77, 9.64, 8.22], [8.56, 3.14, 5.44]], "O": [[7.63, 4.53, 6.11], [6.93, 7.03, 5.79], [1.94, 5.67, 7.61], [7.87, 1.59, 5.05], [9.76, 0.83, 9.3], [7.53, 3.76, 3.85], [4.73, 3.33, 2.41], [4.23, 9.71, 6.5], [8.79, 9.71, 6.86], [6.26, 8.84, 8.01], [2.08, 7.99, 6.12], [2.49, 1.86, 8.71], [0.68, 7.6, 8.54], [5.86, 8.34, 2.58], [5.04, 2.6, 10.2], [1.16, 0.05, 7.81], [4.11, 0.73, 1.47], [6.87, 5.86, 8.28], [2.84, 7.67, 2.96], [2.7, 3.19, 0.8], [6.39, 9.7, 5.3], [1.27, 9.67, 2.74], [8.73, 8.67, 9.37], [5.83, 5.65, 3.65], [8.64, 7.57, 1.37], [7.58, 2.3, 1.7], [10.19, 3.73, 4.8], [0.07, 1.23, 5.98], [9.05, 2.89, 7.23], [6.09, 0.69, 3.24], [1.8, 0.39, 0.51], [0.54, 3.76, 9.24], [8.34, 3.14, 9.86], [3.83, 9.99, 3.86], [9.83, 5.31, 7.28], [1.12, 5.95, 4.81], [4.5, 4.55, 6.62], [7.17, 10.29, 0.8], [4.48, 4.97, 9.44], [3.93, 5.81, 1.61], [2.09, 1.69, 2.96], [5.1, 2.33, 4.82], [10.26, 1.18, 3.62], [1.43, 4.32, 2.52], [4.42, 7.13, 7.63], [1.62, 3.24, 6.58], [8.38, 9.45, 3.23], [0.51, 6.92, 2.67], [6.68, 4.93, 0.89], [3.7, 8.64, 0.9], [3.07, 7.03, 9.68], [7.31, 0.8, 8.92], [2.74, 1.23, 5.74], [4.5, 7.5, 4.89], [4.44, 0.27, 9.23], [8.96, 5.7, 9.56], [6.15, 7.52, 10.37], [10.31, 8.63, 4.44], [2.81, 9.04, 8.54], [6.51, 3.4, 8.09], [9.52, 4.6, 1.67], [0.92, 8.25, 0.69], [10.32, 2.23, 1.07], [8.77, 6.03, 3.97], [4.64, 1.74, 7.2], [2.8, 3.54, 4.47], [9.74, 10.21, 1.15], [1.16, 5.69, 0.24]], "Ti": [[5.78, 1.9, 8.67], [4.88, 4.49, 0.68], [9.94, 8.51, 2.32], [6.25, 2.53, 3.33], [2.39, 7.06, 0.97], [1.21, 2.03, 4.8], [3.09, 9.82, 2.2], [3.75, 3.01, 6.02], [8.47, 1.12, 0.28], [8.11, 4.38, 8.18], [0.83, 3.83, 0.68], [0.34, 5.79, 8.96], [3.42, 1.48, 10.39], [5.63, 8.22, 6.15], [10.29, 5.33, 3.32], [7.87, 7.17, 10.23], [0.86, 4.9, 6.27], [1.52, 7.8, 4.43], [4.74, 7.05, 3.18], [4.87, 0.36, 5.06], [3.07, 0.32, 7.6]], "Zr": [[9.07, 10.34, 5.01], [0.43, 1.97, 7.97], [4.65, 8.54, 9.5], [0.5, 9.5, 9.57]]}}, "density": {"method": "The volume that VASP's r²SCAN+rVV10 gave after the learned potential's quench.", "known_error": "It was 4% from the measured density (root mean square) in 45 oxide glasses and dense films.", "g_per_cm3": 4.57}, "thermal_conductivity": {"method": "Calculated by the harmonic theory of Allen and Feldman, in r²SCAN+rVV10 without spin, by our plane-wave PAW DFT code. That relaxed the cell's atoms again at its volume, to 0.003 eV/Å, and found its force constants by perturbation theory, at 500 eV and Γ. They were interpolated to 4×4×4 wavevectors, with the long-ranged forces of the Born charges. A mode's diffusivity sums its couplings to the others by the heat flux, and we gave that sum's delta function a Gaussian's standard deviation of 1.2 meV, which is four spacings of the lower half of the modes. The modes have Bose–Einstein statistics, and the structure is frozen at every temperature. Anharmonicity, the long free paths of sound waves, any electrons' heat and a film's interfaces are left out.", "known_error": "It usually reads low, and it failed its check on films. For about 55 bulk oxide glasses at room temperature, it gave a median 0.8 of the measured value, and 0.65 to 1.1 for eight in ten. About a quarter of those were measured as diffusivities, which we multiplied by our own heat capacities. For 19 oxide and nitride films the median was 0.8 too, but that range was 0.5 to 1.6, and it predicted the changes between one laboratory's films no better than assuming none. In–Zn and In–Ga–Zn oxides read 0.45 to 0.75, and no oxide of Hf or Zr could be checked. Other temperatures are nearly unchecked, and the cold values can be much lower still, as Si₃N₄'s was at 100 K.", "at_300_k_w_per_m_k": 1.13, "along_x_y_and_z_at_300_k_w_per_m_k": [1.07, 1.11, 1.22], "by_temperature_w_per_m_k": {"100 K": 0.503, "150 K": 0.739, "200 K": 0.913, "250 K": 1.04, "300 K": 1.13, "400 K": 1.25, "500 K": 1.31, "600 K": 1.35}}, "dielectric_response": {"method": "Perturbation theory in r²SCAN+rVV10 by our DFT code, on a shifted 2×2×2 mesh, with the ions' part from the harmonic modes at Γ. One soft mode can dominate that part in a cell.", "known_error": "These weren't themselves checked against measurements. In 356 oxide cells both constants were a median 2% above those of a method in VASP, whose static constant erred by about 25% against measured oxides. That one was 1.6 to 1.8 times too high for five of nine films with much La or Zr, and only 0.4 to 0.6 of the four highest measured constants, those of Nb₂O₅, SrTa₂O₆, LaLuO₃ and a bismuth borate.", "electronic_dielectric_constant": 5.17, "static_dielectric_constant": 27.5, "mean_born_charges_e": {"Ge": 4.2, "O": -2.47, "Ti": 5.14, "Zr": 5.59}}, "run_times": ["r²SCAN+rVV10 relaxation, perturbation theory with a field and Allen–Feldman sums in our DFT code (102 atoms): 638 s on 16 vCPUs (AMD EPYC)."]}